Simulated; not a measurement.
{"formula": "CrAmO6", "space_group": "C2", "property": "orbital make-up of the electronic states", "method": {"name": "r²SCAN+rVV10, with Löwdin's projections of the states", "program": "our DFT code", "known_error": "In our tests on 61 crystals, our DFT code and VASP agreed within 0.05 eV on a centre and 1 point on a share nine times in ten, but another choice of orbitals often changes a share by 10 to 60% of itself, and typically moves a centre by 0.1 eV, or by 0.3 for an early metal's d and 0.7 for a metal's p."}, "notes": ["Our DFT code projects the states on free atoms' orbitals, made orthogonal by Löwdin's method, and our own script averages over energy, so counts and shares are approximate.", "A shell's centre is the mean energy of the middle 80% of its filled states, over all its element's atoms, and its marks are the means around their 10% and 90% points. Its count includes its share of the bonds, so a formally empty shell has one too.", "What a shell has below the lowest energy that is counted, as in the 2s bands of N, O and F, is left out, so its count can be short.", "Energies are from the valence-band top, and states are counted down to −12 eV. A shell may have gaps between its marks, so its centre is a mean and needn't be a level. Weight in a distant band can pull a mark far out, and the centre too.", "In reality the 5f states of Am are much changed by spin–orbit coupling and by correlation, which are left out, so their figures are only a rough guide.", "The shares of the highest filled and the lowest empty state are means over any states that are degenerate with them. Those within 0.3 eV can differ, since a flatter band nearby can outweigh that state.", "The rest of the states lies in shells that aren't named, such as most elements' outer s, or in no orbital, as between the atoms. Most metals' empty p shells aren't projected on, so their neighbours' counts and shares take in part of that weight.", "The d shell of Am is wide enough to take in part of the neighbours' states, so its weight in the filled states can be too high.", "The remaining notes are on the crystal's structure and ground state.", "Nearly all the compounds of Am from which the hull is built are copies of like elements' compounds, so a missing competing phase is likelier than usual.", "A partly filled 5f shell has several states in r²SCAN, and a calculation can end in one that is up to 0.1 eV per atom above the lowest, with another gap and another ranking of the magnetic orders. In our tests against measurement, r²SCAN bound trivalent americium too weakly, by about 0.8 eV for each Am atom, and tetravalent by 0.4. So it can make americium divalent where it really isn't.", "r²SCAN puts the filled 5f levels of americium too high and the empty ones too low, so the real gap may be much wider than r²SCAN's, as it was by 1.5 to 2 eV in our tests of three dioxides.", "r²SCAN+rVV10 can choose the wrong magnetic order, or give one to a crystal that really has none."], "caution": "The crystal's structure or ground state is in some doubt; see the notes after the results.", "values": {"filled_shells": {"Cr 3d": {"electrons_per_atom": 3.9, "centre_eV": -3.71, "lower_mark_eV": -4.6, "upper_mark_eV": -2.6}, "Am 6d": {"electrons_per_atom": 1.4, "centre_eV": -3.87, "lower_mark_eV": -4.7, "upper_mark_eV": -2.1}, "Am 5f": {"electrons_per_atom": 5.9, "centre_eV": -1.7, "lower_mark_eV": -3.7, "upper_mark_eV": -0.5}, "O 2p": {"electrons_per_atom": 4.4, "centre_eV": -2.57, "lower_mark_eV": -4.3, "upper_mark_eV": -0.6}}, "shares_within_0.3_eV_of_the_valence_band_top_percent": {"O 2p": 62, "Am 5f": 35, "Cr 3d": 1, "the rest": 2}, "shares_within_0.3_eV_of_the_conduction_band_bottom_percent": {"Am 5f": 76, "O 2p": 19, "Cr 3d": 3, "the rest": 2}, "shares_of_the_highest_filled_state_percent": {"O 2p": 67, "Am 5f": 31, "Cr 3d": 1, "the rest": 2}, "shares_of_the_lowest_empty_state_percent": {"Am 5f": 74, "O 2p": 21, "Cr 3d": 3, "the rest": 2}, "other_spins_edge_below_the_valence_band_top_eV": 0.28, "other_spins_edge_above_the_conduction_band_bottom_eV": 0.9, "top_and_bottom_have_opposite_spins": false}, "structure": {"cell": {"a": 4.357, "b": 11.697, "c": 4.28, "beta": 94.61}, "sites": [["Cr", "2a", 0, 0, 0], ["Am", "2a", 0, 0.7391, 0], ["O", "4c", 0.2007, 0.9093, 0.2247], ["O", "4c", 0.2291, 0.0806, 0.8044], ["O", "4c", 0.261, 0.7407, 0.7164]], "relaxed_in": "r²SCAN+rVV10", "starting_structure": "a guess, made by putting other elements into another crystal's structure, with its cell estimated from like compounds, by learned potentials and a fit to DFT's volumes"}, "ground_state": {"method": "r²SCAN+rVV10", "program": "our DFT code", "energy_above_hull_meV_per_atom": 93, "magnetic_order": "ferromagnetic"}, "notes_on_the_results": {"notes": ["The remaining notes are on the crystal's structure and ground state.", "The ground state's moments on americium are the spins alone, without the orbital moments that spin–orbit coupling brings. The real moments on americium, and their order, may be quite different, or they may vanish."]}, "run_times": {"this_property": ["Our DFT code, r²SCAN+rVV10 single point with density of states (8 atoms, 6×6×6 k-mesh, 2,548-point k-mesh for the density of states, spin-polarised): 64 s on 16 vCPUs (AMD EPYC)."]}}